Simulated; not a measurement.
{"formula": "CrFeAs", "space_group": "F-43m", "property": "relaxed structure and formation energy", "method": {"name": "r²SCAN", "program": "dft", "known_error": "On magnetic metals in our tests, it missed measured formation enthalpies by 0.08 eV per atom and volumes by 2% on average. Its competing phases and elements may have used any of our builds. Put on one zero, their energies agreed within 0.13 meV per atom in nine of ten, but about one magnetic run in fifty ended in another state."}, "notes": ["A learned potential took the relaxation's first steps, and DFT finished it. No distortion of lower symmetry was looked for, except any that an order of spins or orbitals brings, so the crystal may be unstable against one.", "The hull is built from a list of measured and predicted phases of these elements, in the same method. Most of those were relaxed by a learned potential and then loosely by DFT, which in a few left the potential's cell as it was.", "In our tests the cohesive energies of 22 transition metals missed by 0.4 eV per atom on average, and a compound carries its elements' errors in proportion.", "The states at the Fermi level are averaged over about 0.1 eV.", "r²SCAN puts the magnetic metals Cr, Fe and Co too low in energy beside many of their compounds, so one that has been made can seem unstable, most of all where that element is among its competing phases. In our tests, the formation energies of CoSb, Co₂P, Zr₂Co, HfCo₂, FeGe, FeSi and Cr₃Si lay about 0.1 to 0.2 eV per atom above measured ones, but those of Pt's alloys with Cr or Fe (CrPt₃, FePt, FePt₃ and Fe₃Pt) lay about as far below.", "r²SCAN can give a metal moments that are too large, or that the real one lacks, and can choose the wrong order.", "r²SCAN's large moments on Cr made several metals' volumes over 5% too large in our tests."], "values": {"formation_energy_eV_per_atom": -0.045, "energy_above_hull_meV_per_atom": 225, "cohesive_energy_eV_per_atom": 3.72, "band_gap_eV": 0.0, "states_at_fermi_level_per_eV_per_atom": 0.44, "unenhanced_sommerfeld_coefficient_mJ_per_K2_per_mol_of_atoms": 1.04, "density_g_per_cm3": 6.67, "volume_Å3_per_atom": 15.17, "magnetic_order": "ferrimagnetic", "kind_of_order_is_decided_in_this_method": true, "net_moment_μB_per_formula_unit": 1.01, "dimensions_of_bonding": 3, "is_polar": false, "nearest_neighbours_Å": {"Cr–Fe": 2.45, "Fe–As": 2.45}, "neighbours": {"Cr": "4 Fe at 2.45 Å and 6 As at 2.83 Å", "Fe": "4 As at 2.45 Å and 4 Cr at 2.45 Å [FeAs₄ tetrahedron]", "As": "4 Fe at 2.45 Å and 6 Cr at 2.83 Å"}, "lowest_mixture_of_other_formulas": [{"formula": "CrAs", "space_group": "P6_3/mmc", "share_of_atoms": 0.667, "formation_energy_eV_per_atom": -0.404, "structure_is_from": "the Materials Project"}, {"formula": "Fe", "share_of_atoms": 0.333}], "energy_above_that_mixture_meV_per_atom": 225}, "measured": ["Measured on CrFeAs (P-62m): band gap 0 eV (metallic, no gap)."], "structure": {"cell": {"a": 5.667}, "sites": [["Cr", "4a", 0, 0, 0], ["Fe", "4c", 0.25, 0.25, 0.25], ["As", "4b", 0.5, 0.5, 0.5]], "relaxed_in": "r²SCAN", "before_relaxation": {"source": "a calculated one from the Open Quantum Materials Database", "space_group": "F-43m", "cell": {"a": 5.476}, "sites": [["Cr", "4a", 0, 0, 0], ["Fe", "4c", 0.25, 0.25, 0.25], ["As", "4b", 0.5, 0.5, 0.5]]}}, "notes_on_the_results": {"notes": ["Through its 6 As, Cr shares faces with 4 Fe, edges with 12 Cr, and corners with 6 Cr (Cr–As–Cr 180°) and 12 Fe. Through its 4 As, Fe shares faces with 4 Cr, and corners with 12 Cr and 12 Fe (Fe–As–Fe 109°).", "The formation energy is relative to antiferromagnetic bcc Cr, ferromagnetic bcc Fe and black As (not its usual form).", "Another structure of this formula, one built by analogy with a form of CrFeP, in space group Pnma, lies 113 meV per atom below the crystal. That structure has a formation energy of −0.158 eV per atom and 14.6 Å³ per atom, and is listed with 12 atoms in its primitive cell. On its own mesh of k-points, that structure's gap is zero in r²SCAN (a full calculation may find another magnetic order, and a gap that differs by about 1 eV)."]}, "run_times": {"relaxation_and_ground_state": ["The learned potential PET-OMat, first guess at the structure, which DFT may not use (3 atoms): 9 s on 4 vCPUs (AMD EPYC).", "r²SCAN single point (3 atoms, 6×6×6 k-mesh, spin-polarised): 10 s on 4 vCPUs (AMD EPYC).", "r²SCAN relaxation (3 atoms, 1,024 k-points, spin-polarised, 8 steps): 18 s on 4 vCPUs (AMD EPYC).", "r²SCAN relaxation, 4 runs (spin-polarised): from 13 s (3 atoms, 17×17×17 k-mesh, 5 steps) to 24 s (6 atoms, 1,120 k-points, 6 steps) on 16 vCPUs (AMD EPYC), summing to 72 s.", "r²SCAN single point, 13 runs (spin-polarised, light settings): from 6 s (3 atoms, 1,024 k-points) to 49 s (12 atoms, 256 k-points) on 4 vCPUs (AMD EPYC), summing to 3.7 min.", "r²SCAN single point with band energies, 3 runs (3 atoms, 17×17×17 k-mesh, spin-polarised): from 15 s (bands at 11 k-points) to 22 s (bands at 145 k-points) on 4 vCPUs (AMD EPYC), summing to 52 s.", "Together these used 40 vCPU-minutes."]}}